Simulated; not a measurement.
{"formula": "Bi2S3", "space_group": "Pnma", "property": "relaxed structure and ground state", "method": {"name": "r²SCAN+rVV10", "program": "dft", "spin_orbit_shift_from": {"band gap": "r²SCAN+rVV10+SOC", "formation energy": "r²SCAN+rVV10+SOC"}, "in_general": "The crystal is relaxed with density functional theory in a plane-wave PAW code, using r²SCAN+rVV10, with spin. That is r²SCAN, a meta-GGA functional, with the nonlocal rVV10 term for dispersion forces. DFT starts from a learned potential's guess (PET-MAD or PET-OMat) where that lies near the starting structure, and from the starting structure too where the guess goes far. A few collinear magnetic orders are tried wherever a moment survives, and the relaxation keeps the starting symmetry unless such an order lowers it. All this is at 0 K, for perfectly ordered crystals, without zero-point energy, spin–orbit coupling or a Hubbard U."}, "structure": {"cell": {"a": 11.361, "b": 3.987, "c": 11.076}, "sites": [["Bi", "4c", 0.0132, 0.25, 0.1742], ["Bi", "4c", 0.3393, 0.25, 0.9672], ["S", "4c", 0.0491, 0.25, 0.6286], ["S", "4c", 0.2141, 0.25, 0.3067], ["S", "4c", 0.3784, 0.25, 0.5573]], "relaxed_in": "r²SCAN+rVV10", "starting_structure": "a measured one from the Crystallography Open Database", "before_relaxation": {"space_group": "Pnma", "cell": {"a": 11.354, "b": 3.991, "c": 11.188}, "sites": [["Bi", "4c", 0.0167, 0.25, 0.1744], ["Bi", "4c", 0.3408, 0.25, 0.9659], ["S", "4c", 0.0492, 0.25, 0.6287], ["S", "4c", 0.2171, 0.25, 0.308], ["S", "4c", 0.3752, 0.25, 0.5575]]}}, "values": {"volume_Å3_per_atom": 25.09, "density_g_per_cm3": 6.81, "formation_energy_eV_per_atom": -0.454, "cohesive_energy_eV_per_atom": 3.32, "band_gap_eV": 1.6, "least_direct_gap_eV": 1.64, "formation_energy_with_spin_orbit_eV_per_atom": -0.33, "band_gap_with_spin_orbit_eV": 1.13, "magnetic_order": "none"}, "measured": ["Measured at an unlisted temperature: a = 11.354 Å, b = 3.991 Å and c = 11.188 Å (Kyono and Kimata, American Mineralogist 89, 932, 2004; COD 9003474). The relaxed volume is 1.0% smaller. In the measured cell, the relaxed fractional coordinates put every atom within 0.04 Å of its measured place."], "notes_on_the_results": {"notes": ["Relaxed Bi₂S₃: space group Pnma, 20 atoms in the primitive cell, 25.09 Å³ per atom, 6.81 g/cm³", "Neighbours: Bi1 has 7 S at 2.68 to 3.40 Å. Bi2 has 7 S (5 at 2.61 to 2.96 and 2 at 3.33 Å). S1 has 5 Bi (1 at 2.61, 2 at 2.96 and 2 at 3.04 Å). S2 has 4 Bi (1 at 2.71, 2 at 2.74 and 1 at 3.40 Å). S3 has 5 Bi (2 at 2.68, 1 at 2.99 and 2 at 3.33 Å). The shortest Bi–Bi distance is 3.99 Å.", "The strongest bonds, judged by their lengths, form layers, and the shortest contact between those is Bi–S at 3.33 Å.", "Formation energy: −0.454 eV per atom, from rhombohedral Bi (space group R-3m) and orthorhombic S₈ (space group Fddd).", "Magnetism: no moments survive from a start with parallel spins.", "Band gap (r²SCAN+rVV10): 1.60 eV, indirect, from a point near k = (0.33, 0, 0) to Γ. At their nearest, the two edges' k-points lie 0.18 Å⁻¹ apart. The least direct gap is 1.64 eV, at a point near k = (0, 0, 0.18). Here k is in the reciprocal axes of the conventional cell.", "Band gap in r²SCAN+rVV10, with spin–orbit coupling: 1.13 eV, against 1.60 eV without it. With it the least direct gap is 1.16 eV.", "In r²SCAN+rVV10 the coupling raises the formation energy by 0.124 eV per atom, to −0.330."]}, "run_times": {"this_calculation": ["r²SCAN+rVV10 single point, 2 runs (20 atoms): 51 s (12 k-points) and 2.5 min (20 k-points, spin-polarised) on 4 vCPUs (Intel Xeon).", "r²SCAN+rVV10 relaxation, 2 runs (20 atoms): 23 s (90 k-points, 2 steps) and 3.3 min (20 k-points, 11 steps) on 16 vCPUs (Intel Xeon).", "r²SCAN+rVV10 single point with band energies, 3 runs (20 atoms, 20 k-points): from 17 s (bands at 59 k-points) to 59 s (bands at 22 k-points) on 16 vCPUs (Intel Xeon), summing to 95 s.", "r²SCAN+rVV10 single point with band energies, 2 runs (20 atoms, 20 k-points, bands at 10 k-points): 30 to 62 s each on 4 vCPUs (Intel Xeon).", "r²SCAN+rVV10+SOC single point with band energies, 2 runs (20 atoms, 12 k-points): 3.4 min (bands at 16 k-points) and 14 min (with a search for the band edges over many further k-points) on 16 vCPUs.", "Together these used 6.5 vCPU-hours."]}}